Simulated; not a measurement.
{"formula": "AgCuCdSiSe4", "space_group": "I-4", "property": "second-order optical susceptibility", "method": {"name": "r²SCAN perturbation theory to third order, for the electrons at low frequency with the ions held", "program": "The DFT code, with our own scripts for the figures over directions", "known_error": "The error of these figures isn't known, since our tests against measurement counted no such run."}, "notes": ["The response has local fields but no excitons, and keeps r²SCAN's own gap, which is about 0.7 eV on its k-mesh, though a mesh can miss the band edges.", "Copper's filled 3d levels lie too high in r²SCAN, which often makes the gap far too narrow, so the electrons' response may be several times too large.", "The remaining notes are on the crystal's structure and ground state.", "r²SCAN puts Cu's and Ag's filled d levels too high, so such a compound's gap is typically 0.6 to 1.1 eV too narrow, and can close."], "caution": "Some of these results are doubtful; see the notes after them.", "values": {"powder_d_pm_per_V": null, "largest_d_with_pump_and_harmonic_polarised_alike_pm_per_V": null}, "structure": {"cell": {"a": 5.832, "c": 11.269}, "sites": [["Ag", "2a", 0, 0, 0], ["Cu", "2b", 0, 0, 0.5], ["Cd", "2c", 0, 0.5, 0.25], ["Si", "2d", 0, 0.5, 0.75], ["Se", "8g", 0.2054, 0.2622, 0.6265]], "relaxed_in": "r²SCAN", "starting_structure": "a calculated one from the Open Quantum Materials Database"}, "ground_state": {"method": "r²SCAN", "program": "dft", "energy_above_hull_meV_per_atom": 12, "magnetic_order": "none"}, "notes_on_the_results": {"notes": ["This run failed a check, so its figures are only in these notes, as calculated, and aren't given as values. In r²SCAN the least direct gap is only 0.66 eV, under our limit of 0.7 eV, below which a response of third order depends strongly on the gap, and may not be converged.", "d = χ⁽²⁾/2 in pm/V, with x, y and z along a, b and c: d₁₄ = +30.4, d₃₁ = +13.7, and symmetry gives the rest.", "Kurtz and Perry's root mean square over orientations, as for a powder, is 28.1 pm/V. With the pump and its harmonic polarised alike, d reaches 38.4 pm/V, at θ = 55° from z and φ = 33° from x.", "The electrons' refractive index at low frequency is 2.844 for light polarised across c and 2.844 along it. Miller's ratio, the powder's d over the cube of the mean susceptibility of 7.09, is 0.079 pm/V. The run bounds its own numerical error at 0.02 pm/V in an entry of d."]}, "run_times": {"this_property": ["r²SCAN DFPT Raman tensors and χ⁽²⁾ with their ground state (8 atoms, 4×4×4 k-mesh, 7×7×7 k-mesh for the density and further k-points of its own for the field's response): 16 min on 16 vCPUs (AMD EPYC)."]}}